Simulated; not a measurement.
{"formula": "SnSe2", "space_group": "P-3m1", "property": "relaxed structure and ground state", "method": {"name": "rVV10", "program": "VASP 6.6.1", "in_general": "The crystal is relaxed with density functional theory in VASP, a plane-wave PAW code, using rVV10, a nonlocal van der Waals functional, with spin. DFT starts from a learned potential's guess (PET-MAD or PET-OMat) where that lies near the starting structure, and from the starting structure too where the guess goes far. A few collinear magnetic orders are tried wherever a moment survives, and the relaxation keeps the starting symmetry unless such an order lowers it. All this is at 0 K, for perfectly ordered crystals, without zero-point energy, spin–orbit coupling or a Hubbard U. VASP gives the energies, forces and stresses, and our own optimiser moves the atoms and the cell, with the stress corrected for the finite cutoff."}, "structure": {"cell": {"a": 3.938, "c": 6.059}, "sites": [["Sn", "1a", 0, 0, 0], ["Se", "2d", "1/3", "2/3", 0.2663]], "relaxed_in": "rVV10", "starting_structure": "a measured one from the Crystallography Open Database", "before_relaxation": {"space_group": "P-3m1", "cell": {"a": 3.811, "c": 6.136}, "sites": [["Sn", "1a", 0, 0, 0], ["Se", "2d", "1/3", "2/3", 0.249]]}}, "values": {"volume_Å3_per_atom": 27.12, "density_g_per_cm3": 5.65, "formation_energy_eV_per_atom": -0.3, "band_gap_eV": 0.13, "least_direct_gap_eV": 0.3, "magnetic_order": "none"}, "measured": ["Measured at an unlisted temperature: a = 3.811 Å and c = 6.136 Å (Liu and Chang, Journal of Alloys and Compounds, 1992; COD 1548807). The relaxed volume is 5.4% larger. In the measured cell, the relaxed fractional coordinates put every atom within 0.11 Å of its measured place."], "notes_on_the_results": {"notes": ["Relaxed SnSe₂: space group P-3m1, 3 atoms in the primitive cell, 27.12 Å³ per atom, 5.65 g/cm³", "Neighbours: Sn has 6 Se at 2.79 Å [SnSe₆ octahedron]. Se has 3 Sn at 2.79 Å. The shortest Sn–Sn distance is 3.94 Å.", "The strongest bonds, judged by their lengths, form layers, and the shortest contact between those is Se–Se at 3.63 Å.", "Formation energy: −0.300 eV per atom, from grey Sn (space group Fd-3m) and trigonal Se (space group P3_121).", "Magnetism: no moments survive from a start with parallel spins.", "Band gap (rVV10): 0.13 eV, indirect, from a point near k = (0.07, 0.07, 0) to a point near k = (0, 0.42, 0.34). The least direct gap is 0.30 eV, at Γ. Here k is in the reciprocal axes of the conventional cell."]}, "run_times": {"this_calculation": ["VASP, rVV10 single point (3 atoms, 75 k-points, spin-polarised, light settings): 14 s on 16 vCPUs (Intel Xeon).", "The learned potential PET-OMat, finite-difference Hessian to precondition DFT's relaxation, 3 runs (3 atoms): 8 to 9 s each on 4 vCPUs (Intel Xeon), summing to 26 s.", "VASP, rVV10 relaxation, 3 runs (3 atoms): from 38 s (144 k-points, 3 steps) to 70 s (144 k-points, 6 steps) on 16 vCPUs (Intel Xeon), summing to 2.7 min.", "VASP, rVV10 single point with band energies (3 atoms, 288 k-points, bands at 233 k-points): 41 s on 16 vCPUs (Intel Xeon).", "Together these used 60 vCPU-minutes."]}}